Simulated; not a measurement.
{"formula": "Nb4Cr2Ge3C3", "space_group": "C2/c", "property": "relaxed structure and formation energy", "method": {"name": "r²SCAN", "program": "dft", "known_error": "On magnetic metals in our tests, it missed measured formation enthalpies by 0.08 eV per atom and volumes by 2% on average. Its competing phases and elements may have used any of our builds. Put on one zero, their energies agreed within 0.13 meV per atom in nine of ten, but about one magnetic run in fifty ended in another state."}, "notes": ["A learned potential took the relaxation's first steps, and DFT finished it. No distortion of lower symmetry was looked for, except any that an order of spins or orbitals brings, so the crystal may be unstable against one.", "The hull is built from a list of measured and predicted phases of these elements, in the same method. Most of those were relaxed by a learned potential and then loosely by DFT, which in a few left the potential's cell as it was.", "In our tests the cohesive energies of 22 transition metals missed by 0.4 eV per atom on average, and a compound carries its elements' errors in proportion.", "The states at the Fermi level are averaged over about 0.1 eV.", "A label such as Nb1 counts that element's sites, in the structure's order.", "Our list of phases has no other structure of this formula, so none was compared.", "r²SCAN puts the magnetic metals Cr, Fe and Co too low in energy beside many of their compounds, so one that has been made can seem unstable, most of all where that element is among its competing phases. In our tests, the formation energies of CoSb, Co₂P, Zr₂Co, HfCo₂, FeGe, FeSi and Cr₃Si lay about 0.1 to 0.2 eV per atom above measured ones, but those of Pt's alloys with Cr or Fe (CrPt₃, FePt, FePt₃ and Fe₃Pt) lay about as far below.", "r²SCAN can give a metal moments that are too large, or that the real one lacks, and can choose the wrong order."], "values": {"formation_energy_eV_per_atom": -0.387, "energy_above_hull_meV_per_atom": 38, "cohesive_energy_eV_per_atom": 5.99, "band_gap_eV": 0.0, "states_at_fermi_level_per_eV_per_atom": 0.44, "unenhanced_sommerfeld_coefficient_mJ_per_K2_per_mol_of_atoms": 1.04, "density_g_per_cm3": 7.5, "volume_Å3_per_atom": 13.45, "magnetic_order": "antiferromagnetic", "kind_of_order_is_decided_in_this_method": true, "net_moment_μB_per_formula_unit": 0.0, "dimensions_of_bonding": 3, "is_polar": false, "nearest_neighbours_Å": {"Cr–C": 2.08, "Nb–C": 2.17, "Cr–Ge": 2.61}, "neighbours": {"Nb1 and Nb2": "3 C at 2.17 to 2.21 Å, 3 Ge at 2.70 to 2.73 Å, 4 Cr at 2.88 to 3.20 Å and 5 Nb at 2.99 to 3.19 Å", "Cr": "3 C (2 at 2.08 and 1 at 2.13 Å), 3 Ge (1 at 2.61 and 2 at 2.62 Å), 1 Cr at 2.75 Å and 8 Nb at 2.88 to 3.20 Å", "Ge1 and Ge2": "2 Cr at 2.61 to 2.62 Å, 4 Nb at 2.70 to 2.73 Å and 2 Ge at 2.84 Å", "C1": "2 Cr at 2.13 Å and 4 Nb at 2.17 Å [CCr₂Nb₄ octahedron, angles 84 to 96°]", "C2": "2 Cr at 2.08 Å and 4 Nb (2 at 2.17 and 2 at 2.21 Å) [CCr₂Nb₄ octahedron, angles 83 to 96°]"}, "lowest_mixture_of_other_formulas": [{"formula": "Nb6C5", "space_group": "P3_112", "share_of_atoms": 0.458, "formation_energy_eV_per_atom": -0.702, "structure_is_by_analogy": true}, {"formula": "Cr5Ge3", "space_group": "I4/mcm", "share_of_atoms": 0.267, "formation_energy_eV_per_atom": -0.012, "structure_is_from": "the Materials Project"}, {"formula": "Nb2GeC", "space_group": "P6_3/mmc", "share_of_atoms": 0.167, "formation_energy_eV_per_atom": -0.597, "structure_is_from": "the Materials Project"}, {"formula": "Ge", "share_of_atoms": 0.108}], "energy_above_that_mixture_meV_per_atom": 38}, "structure": {"cell": {"a": 9.503, "b": 5.493, "c": 12.765, "beta": 104.27}, "sites": [["Nb", "8f", 0.115, 0.0863, 0.0952], ["Nb", "8f", 0.2203, 0.0815, 0.4046], ["Cr", "8f", 0.0528, 0.4183, 0.9152], ["Ge", "4e", 0, 0.8807, 0.25], ["Ge", "8f", 0.1493, 0.4329, 0.2503], ["C", "4c", 0.25, 0.25, 0], ["C", "8f", 0.0826, 0.2537, 0.4997]], "relaxed_in": "r²SCAN", "before_relaxation": {"source": "a calculated one from the Open Quantum Materials Database", "space_group": "C2/c", "cell": {"a": 9.475, "b": 5.464, "c": 12.786, "beta": 104.05}, "sites": [["Nb", "8f", 0.1146, 0.0828, 0.0965], ["Nb", "8f", 0.2179, 0.0839, 0.4033], ["Cr", "8f", 0.0587, 0.4162, 0.9215], ["Ge", "4e", 0, 0.8703, 0.25], ["Ge", "8f", 0.1461, 0.4372, 0.2506], ["C", "4c", 0.25, 0.25, 0], ["C", "8f", 0.0805, 0.2586, 0.5]]}}, "notes_on_the_results": {"notes": ["Through its 3 C, each Nb shares edges with 2 Nb and 1 Cr, and corners with 5 Nb (Nb–C–Nb 93 to 180°) and 4 Cr. Through its 3 C, Cr shares edges with 2 Nb and 1 Cr, and corners with 8 Nb and 1 Cr (Cr–C–Cr 180°). That count leaves out Ge.", "The formation energy is relative to bcc Nb, antiferromagnetic bcc Cr, diamond Ge and graphite."]}, "run_times": {"relaxation_and_ground_state": ["The learned potential PET-OMat, first guess at the structure, which DFT may not use (24 atoms): 9 s on 4 vCPUs (Intel Xeon).", "r²SCAN single point, 22 runs: from 9 s (24 atoms, 147 k-points, light settings) to 3.8 min (48 atoms, 72 k-points, spin-polarised, light settings) on 16 vCPUs, summing to 19 min.", "r²SCAN relaxation, 4 runs: from 41 s (24 atoms, 120 k-points, 7 steps) to 2.1 min (24 atoms, 120 k-points, spin-polarised, 10 steps) on 16 vCPUs (Intel Xeon), summing to 5.7 min.", "r²SCAN single point with band energies (48 atoms, 144 k-points, bands at 121 k-points, spin-polarised): 3.6 min on 16 vCPUs (Intel Xeon).", "Together these used 7.5 vCPU-hours."]}}